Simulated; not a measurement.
{"formula": "RbK3Pt2As2", "space_group": "Pm", "property": "electric field gradients and quadrupole couplings", "method": {"name": "r²SCAN+rVV10", "program": "dft", "known_error": "In our tests on 74 crystals, none a known magnet or with a U, 83 quadrupole couplings lay typically 10% from the measured ones, but small ones can be far off, and in four salts with nearly degenerate d orbitals Fe's Mössbauer splittings were mostly 1.6 to 3 times too large."}, "notes": ["The gradients are for atoms at rest. Vzz is the tensor's principal value of largest size. A coupling is the size of eQVzz/h, for the isotope's tabulated quadrupole moment Q (Stone, IAEA, INDC(NDS)-0833, 2021). A site's number counts its element's sites in the structure's order.", "Spin–orbit coupling is left out, which can move the gradients at and beside Pt. In our tests it moved some heavy elements' by next to nothing, and Bi's in Bi₂Se₃ by over half.", "The gradients are those of the magnetic state, whose order, uneven filling of the orbitals or slight distortion can give a site a gradient or an asymmetry that the structure's symmetry forbids. Where it makes a site's atoms differ, the largest is given. An NQR line leaves out the hyperfine field of that order, which would split it.", "The remaining notes are on the crystal's structure and ground state.", "r²SCAN+rVV10 can give a metal moments that are too large, or that the real one lacks, and can choose the wrong order."], "caution": "The crystal's structure or ground state is in some doubt; see the notes after the results.", "values": {"sites": {"Rb": {"Vzz_1e21_V_per_m2": -4.81, "asymmetry": 0.29, "isotope": "87Rb", "quadrupole_coupling_size_MHz": 15.5, "highest_NQR_line_MHz": 7.86}, "K1": {"Vzz_1e21_V_per_m2": -1.31, "asymmetry": 0.09, "isotope": "39K", "quadrupole_coupling_size_MHz": 1.91, "highest_NQR_line_MHz": 0.956}, "K2": {"Vzz_1e21_V_per_m2": -2.09, "asymmetry": 0.27, "isotope": "39K", "quadrupole_coupling_size_MHz": 3.05, "highest_NQR_line_MHz": 1.54}, "K3": {"Vzz_1e21_V_per_m2": -1.34, "asymmetry": 0.34, "isotope": "39K", "quadrupole_coupling_size_MHz": 1.95, "highest_NQR_line_MHz": 0.995}, "Pt": {"Vzz_1e21_V_per_m2": null}, "As1": {"Vzz_1e21_V_per_m2": 7.13, "asymmetry": 0.34, "Vzz_axis": "at 88° to its shortest bond (to Pt)", "isotope": "75As", "quadrupole_coupling_size_MHz": 53.6, "highest_NQR_line_MHz": 27.3}, "As2": {"Vzz_1e21_V_per_m2": 5.31, "asymmetry": 0.25, "Vzz_axis": "at 84° to its shortest bond (to Pt)", "isotope": "75As", "quadrupole_coupling_size_MHz": 39.9, "highest_NQR_line_MHz": 20.2}}}, "structure": {"cell": {"a": 6.193, "b": 5.736, "c": 6.357, "beta": 104.59}, "sites": [["Rb", "1a", 0, 0, 0], ["K", "1a", 0.3541, 0, 0.6626], ["K", "1b", 0.0581, 0.5, 0.3441], ["K", "1b", 0.71, 0.5, 0.6833], ["Pt", "2c", 0.5306, 0.2515, 0.1787], ["As", "1a", 0.7803, 0, 0.4353], ["As", "1b", 0.2855, 0.5, 0.9131]], "relaxed_in": "r²SCAN+rVV10", "starting_structure": "a calculated one from the Open Quantum Materials Database"}, "ground_state": {"method": "r²SCAN+rVV10", "program": "dft", "energy_above_hull_meV_per_atom": 4, "magnetic_order": "ferromagnetic", "kind_of_order_is_decided_in_this_method": false}, "notes_on_the_results": {"notes": ["In 10²¹ V/m², Vzz comes out as −32.5 (asymmetry 0.18) at Pt. That isn't given as a value, since it's what is left of large parts that cancel, on which our codes have disagreed.", "By Löwdin's projections, As1's p orbital along the axis of Vzz holds 1.40 electrons, and the two across it 1.43 each on average; As2's p orbital along the axis of Vzz holds 1.43 electrons, and the two across it 1.42 each on average. These counts move charge from anions to cations, so they compare only between sites with like neighbours, and to about 0.03 electron. In our tests an imbalance of under 0.2 electron followed the gradient poorly.", "At Rb, K1, K2 and K3, a coarser mesh of k-points may change the gradient by up to a quarter, or by 0.04 × 10²¹ V/m² where it is small.", "The remaining notes are on the crystal's structure and ground state.", "The magnetic order is undecided, since a rougher run with opposed spins, which are slight within the atomic spheres, ended near or below parallel spins and wasn't followed up."]}, "run_times": {"this_property": ["r²SCAN+rVV10 single point with electric field gradients, 2 runs (8 atoms, spin-polarised): 2.5 min (1,764 k-points) and 2.6 min (880 k-points) on 16 vCPUs.", "r²SCAN+rVV10 single point (8 atoms, 400 k-points, spin-polarised): 58 s on 16 vCPUs (AMD EPYC).", "Together these used 98 vCPU-minutes."]}}